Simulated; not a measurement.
{"formula": "NdBi2O4I", "space_group": "P4/mmm", "property": "point defect", "of": {"defect": "I vacancy"}, "method": {"name": "r²SCAN supercell at one k-point, searched from several starting structures in PBEsol, corrected for its size, and set against HSE06's band edges", "program": "VASP 6.6.1, with our DFT code for the band edges and the permittivity, and pydefect 0.10.1 for the correction", "known_error": "Seven anion vacancies' levels were 0.6 eV from measured ones on average; formation energies were 0.5 eV off for Schottky and Frenkel pairs, nearly all in halides, and a like calculation of neutral oxygen vacancies was 0.8 eV off."}, "notes": ["Charges from +1 to −1 were calculated, in a supercell of 64 atoms whose images lie 11.3 Å apart. There, at one mean-value k-point, away from Γ, VASP relaxed five defect structures with PBEsol, and then, with r²SCAN, the best at each charge that the defect held. A relaxation stops, often at its first step in the second functional, once it is predicted to gain under 4 meV more in the first or 8 meV in the second, and that gain is counted. One that runs out of steps may have up to 50 meV left. The size correction (after Kumagai and Oba) uses a static permittivity of 17 to 37 by axis.", "The competing phases have Nd only as trivalent, so a real phase with another valence could raise the defect's least cost.", "The remaining notes are on the crystal's structure and ground state.", "Nd is calculated as trivalent, with its 4f electrons held in the core, so their moment and levels are left out. Its PAW file is pslibrary's, regenerated with an added f projector that was set by agreement with VASP.", "The gap in r²SCAN is typically 20 to 30% too narrow, by our tests.", "With spin–orbit coupling a gap in r²SCAN is usually too narrow, so it needn't be nearer the real one than the gap without.", "The ground state's values with spin–orbit coupling are our DFT code's without it, plus the changes that VASP finds in r²SCAN, since our DFT code can't add it with our PAW files that hold 4f electrons in the core."], "caution": "The crystal's structure or ground state is in some doubt; see the notes after the results.", "values": {"host_band_gap_eV": 2.04, "stable_charges": [1, 0], "transition_levels": [{"charges": "+1/0", "above_valence_band_eV": 2.04, "below_conduction_band_eV": 0.0, "kind": "shallow donor"}], "formation_energy_with_fermi_level_at_valence_band_top_eV": {"+1": -1.55, "0": 0.49}, "formation_energy_with_fermi_level_in_mid_gap_eV": -0.53, "growth_for_these_energies": {"favours_the_defect": "most", "chemical_potentials_from_elements_at_0_K_eV": {"I": -1.46}, "in_equilibrium_with": ["elemental Bi", "solid Nd₃Bi₅O₁₂ (structure by analogy)"]}, "opposite_growth": {"chemical_potentials_from_elements_at_0_K_eV": {"I": -1.06}, "in_equilibrium_with": ["I₂ gas at 1000 K and 1 bar"], "adds_to_formation_energy_eV": 0.41}}, "structure": {"cell": {"a": 3.978, "c": 9.744}, "sites": [["Nd", "1a", 0, 0, 0], ["Bi", "2h", 0.5, 0.5, 0.2587], ["O", "4i", 0, 0.5, 0.1499], ["I", "1b", 0, 0, 0.5]], "relaxed_in": "r²SCAN", "starting_structure": "a measured one from the Crystallography Open Database"}, "ground_state": {"method": "r²SCAN", "program": "our DFT code", "energy_above_hull_meV_per_atom": 0, "magnetic_order_without_4f_moments": "none"}, "notes_on_the_results": {"notes": ["Aligned by the mean electrostatic potential, HSE06's valence-band top lies 0.35 eV below r²SCAN's, and its conduction-band bottom 0.09 eV above r²SCAN's, whose gap is 1.60 eV with the supercell's settings. These values leave out spin–orbit coupling, which narrows the ground state's gap by 0.34 eV. The 4f electrons of Nd are held in the core, so any band edge, level or trapping that they would bring is left out. Unless it is said below, a deep level stays put while those edges move, so its depth changes by that edge's shift.", "The level (+1/0) is shallow: no deeper state of its electron was found by a search that began in PBEsol, and a hydrogen-like model with a calculated band mass of 0.24 free-electron masses binds it by under 0.01 eV.", "At a charge of +1, its 8 nearest Bi (at first 3.67 Å away) move about 0.05 Å outwards, its 8 nearest O (at first 3.95 Å away) move by under 0.05 Å on average, and its 4 nearest I (at first 3.98 Å away) move about 0.2 Å inwards.", "I₂ and O₂ are taken as no richer than at 1000 K and 1 bar, and all else is at 0 K. With the Fermi level less than 1.55 eV above the valence-band top its energy is below zero, so it would form until it had pushed the Fermi level back.", "The remaining notes are on the crystal's structure and ground state.", "The ground state's band edges weren't searched for again with spin–orbit coupling, so its gap with that may be too wide."]}, "run_times": {"this_property": ["Our DFT code, r²SCAN single point, 2 runs (8 atoms): 6 s (64 k-points) and 10 s (256 k-points) on 4 vCPUs (Intel Xeon).", "Our DFT code, HSE06 single point with band energies (8 atoms, 64 k-points, bands at 1 k-point): 30 s on 16 vCPUs (Intel Xeon).", "Our DFT code, r²SCAN single point with band energies (8 atoms, 150 k-points, bands at 4 k-points): 7 s on 4 vCPUs (Intel Xeon).", "Our DFT code, r²SCAN DFPT Γ-point phonons, permittivity and Born charges with their ground state (8 atoms, 100 k-points, 400-point k-mesh for the field's response in a reduced basis, 864-point k-mesh for the sum of the electric susceptibility): 2.0 min on 16 vCPUs (AMD EPYC).", "pydefect, finite-size charge corrections, 4 runs: 3 to 4 s each on 4 vCPUs (AMD EPYC), summing to 13 s.", "Its runs, timed or not, include those on the perfect crystal, and any on an element, but not those behind its hull of competing phases."]}}